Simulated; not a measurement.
{"formula": "Ba2Au2Zn15", "space_group": "R-3m", "property": "plasma frequency and Fermi velocity", "method": {"name": "r²SCAN", "program": "The DFT code and BoltzTraP2 26.3.1", "known_error": "In our tests on 28 metals, its plasma frequencies missed the measured ones by 13% in the median and were mostly too high, most of all in the magnets Fe and FeSn, at 1.7 and 2.6 times the measured."}, "notes": ["BoltzTraP2 interpolated the bands from 3984 irreducible k-points. The sums over the Fermi surface are at 300 K, without spin–orbit coupling. The plasma frequency is Drude's, unscreened. All electrons are taken to have one mean free path λ, which isn't calculated. Correlations that make electrons heavier are left out."], "structure": {"cell": {"a": 9.297, "c": 13.538}, "sites": [["Ba", "6c", 0, 0, 0.3446], ["Au", "6c", 0, 0, 0.1089], ["Zn", "9d", 0.5, 0, 0.5], ["Zn", "18f", 0.2814, 0, 0], ["Zn", "18h", 0.1651, 0.8349, 0.1742]], "relaxed_in": "r²SCAN", "starting_structure": "a calculated one from the Alexandria database"}, "values": {"plasma_frequency_eV": 4.19, "rms_fermi_velocity_1e5_m_per_s": 5.55, "resistivity_times_mean_free_path_1e-16_ohm_m2": 16.9, "lowest_plasma_frequency_eV": 3.82, "highest_plasma_frequency_eV": 4.84, "resistivity_times_mean_free_path_along_best_axis_1e-16_ohm_m2": 13.0, "resistivity_times_mean_free_path_along_worst_axis_1e-16_ohm_m2": 19.9}, "ground_state": {"method": "r²SCAN", "program": "dft", "energy_above_hull_meV_per_atom": 101, "magnetic_order": "none"}, "notes_on_the_results": {"notes": ["The plasma frequency is 3.82 eV in the ab plane and 4.84 along c, with a root mean square of 4.19. On their own k-mesh, these sums have 0.39 states per eV and atom at the Fermi level.", "The resistivity times λ is 19.9 × 10⁻¹⁶ Ω m² in the ab plane and 13.0 along c, with a harmonic mean of 16.9."]}, "run_times": {"this_property": ["r²SCAN single point with band energies, 13 runs (19 atoms, 175 k-points): from 17 s (bands at 35 k-points) to 3.5 min (bands at 1,328 k-points) on 16 vCPUs (Intel Xeon), summing to 24 min.", "BoltzTraP2, band interpolation and Boltzmann transport, 5 runs (19 atoms): from 3 s (8 bands, 81 irreducible k-points) to 11 s (8 bands, 1,353 irreducible k-points) on 4 vCPUs (AMD EPYC), summing to 28 s.", "BoltzTraP2, band interpolation and Boltzmann transport (19 atoms, 8 bands, 3,984 irreducible k-points): 63 s on 32 vCPUs (AMD EPYC).", "Together these used 7.1 vCPU-hours."]}}